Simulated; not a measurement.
{"formula": "Cs3Sb2I9", "space_group": "P-3m1", "property": "band gap", "method": {"name": "HSE06, without phonons or spin–orbit coupling, but for the values that name the coupling", "program": "dft", "known_error": "In our tests on 31 oxides and halides of Zn, Cd, Ga, In, Ge, Sn or Sb, HSE06's gap was nearly always narrower than the measured one, by 0.55 eV on average."}, "notes": ["HSE06's band edges were sought on its k-mesh, at points where the ground state's bands lie at or near their edges, and where its own levels pointed to a narrower gap. So a place that symmetry doesn't fix is usually taken from those bands, and is only rough.", "The change that spin–orbit coupling makes to the gap is from HSE06 made self-consistent with it.", "Coordinates of k are in the reciprocal axes of the conventional cell."], "values": {"band_gap_eV": 1.84, "gap_type": "indirect", "valence_top_at": "near k = (0.13, 0.07, 0)", "conduction_bottom_at": "Γ", "least_direct_gap_eV": 1.87, "least_direct_gap_at": "Γ", "band_gap_with_spin_orbit_eV": 1.69, "gap_type_with_spin_orbit": "indirect, but nearly direct", "least_direct_gap_with_spin_orbit_eV": 1.71}, "measured": ["The measured optical gap is 2.05 eV, at an unstated temperature, by optical measurement, on a film, taken here to be of the form with space group P-3m1 (Saparov et al., Chemistry of Materials, 2015).", "A measured optical gap includes the effect of vibrations, which usually narrow it, by as much as 1 eV in the widest gaps. The exciton's binding lowers it too, and only some calculations include that. It can lie above a calculated one where the gap is indirect or forbidden, or where it is read from a Tauc plot, which depends on the kind of transition that is assumed.", "Measured: band gap 2.05 eV (layered perovskite)."], "structure": {"cell": {"a": 8.39, "c": 10.364}, "sites": [["Cs", "1a", 0, 0, 0], ["Cs", "2d", "1/3", "2/3", 0.3294], ["Sb", "2d", "1/3", "2/3", 0.8105], ["I", "3e", 0.5, 0, 0], ["I", "6i", 0.1656, 0.8344, 0.6614]], "relaxed_in": "r²SCAN+rVV10", "starting_structure": "a measured one from the Crystallography Open Database"}, "ground_state": {"method": "r²SCAN+rVV10", "program": "dft", "energy_above_hull_meV_per_atom": 0, "band_gap_eV": 1.53, "band_gap_with_spin_orbit_eV": 1.4, "magnetic_order": "none"}, "notes_on_the_results": {"notes": ["At their nearest, the two edges' k-points lie 0.15 Å⁻¹ apart."]}, "run_times": {"this_property": ["HSE06 single point with band energies, 2 runs (14 atoms): 27 s (9 k-points, bands at 1 k-point) and 74 s (18 k-points, bands at 3 k-points) on 16 vCPUs.", "HSE06+SOC single point with band energies (14 atoms, 9 k-points, bands at 1 k-point): 84 s on 32 vCPUs (AMD EPYC).", "Together these used 72 vCPU-minutes."]}}